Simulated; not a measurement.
{"formula": "Ba2SnO4", "space_group": "I4/mmm", "property": "point defect", "of": {"defect": "interstitial H"}, "method": {"name": "HSE06 supercell at one k-point, with the atoms held where r²SCAN left them after a search in PBEsol, and corrected for its size", "program": "VASP 6.6.1, with our DFT code for the band gap and the permittivities, and pydefect 0.10.1 for the correction", "known_error": "Hydrogen's levels were 0.09 eV from measured ones on average in eight semiconductors, though in wide gaps it came out deep where a shallow state is also seen."}, "notes": ["Charges from +1 to −1 were calculated, in a supercell of 63 atoms whose images lie 11.1 Å apart. There, at one k-point, VASP relaxed twelve defect structures with PBEsol, and then, with r²SCAN, the best at each charge that the defect held. A relaxation stops, often at its first step in the second functional, once it is predicted to gain under 4 meV more in the first or 8 meV in the second, and that gain is counted. One that runs out of steps may have up to 50 meV left. The size correction (after Kumagai and Oba) uses a static permittivity of 12.9 to 19.6 by axis.", "VASP then ran HSE06 on four of the defect's structures and on the perfect cell, with the atoms held. Those are the states that were stable in r²SCAN or might become so, and the hybrid hasn't tested any other charge. The valence-band top is the perfect cell's highest level, moved by r²SCAN's step from its k-point to the true top, and the gap of 4.4 eV is HSE06's by our DFT code. These values leave out spin–orbit coupling, which hardly changes the ground state's gap.", "Only a few of its possible places were calculated, so a lower one may have been missed. Only the nearest neighbours are listed, so longer bonds may be left out.", "The remaining notes are on the crystal's structure and ground state.", "The gap in r²SCAN is typically 20 to 30% too narrow, by our tests."], "caution": "Some of these results are doubtful; see the notes after them.", "structure": {"cell": {"a": 4.159, "c": 13.311}, "sites": [["Ba", "4e", 0, 0, 0.3538], ["Sn", "2a", 0, 0, 0], ["O", "4c", 0, 0.5, 0], ["O", "4e", 0, 0, 0.1552]], "relaxed_in": "r²SCAN", "starting_structure": "a measured one from the Crystallography Open Database"}, "values": {"host_band_gap_eV": 4.37, "stable_charges": [1, -1], "transition_levels": [{"charges": "+1/-1", "above_valence_band_eV": 3.49, "below_conduction_band_eV": 0.88}]}, "ground_state": {"method": "r²SCAN", "program": "our DFT code", "energy_above_hull_meV_per_atom": 0, "magnetic_order": "none"}, "notes_on_the_results": {"notes": ["As the Fermi level rises through the gap, the defect's charge goes from +1 to −1. (+1/−1) lies 3.49 eV above the valence-band top and 0.88 eV below the conduction-band bottom. It takes more than one electron at once (negative U), and there the charge 0 lies 0.86 eV higher by a hydrogen-like estimate.", "Counting from the valence-band top, the study from r²SCAN's energies, in the same gap, has (+1/−1) at 3.43 eV.", "At a charge of +1, it has 1 O at 0.97 Å. At a charge of −1, it has 4 Ba at 2.43 Å and 4 O at 2.66 Å.", "HSE06 often makes so wide a gap too narrow, by a few tenths of an eV or, in the widest, by over 2 eV, so levels may lie further from one edge or both than is given, and one just inside the true gap may be missed."]}, "run_times": {"this_property": ["Our DFT code, r²SCAN single point (7 atoms, 72 k-points): 4 s on 4 vCPUs (Intel Xeon).", "Our DFT code, HSE06 single point with band energies (7 atoms, 75 k-points, bands at 4 k-points): 42 s on 16 vCPUs (Intel Xeon).", "Our DFT code, r²SCAN single point with band energies (7 atoms, 147 k-points, bands at 4 k-points): 4 s on 4 vCPUs (Intel Xeon).", "Our DFT code, r²SCAN DFPT Γ-point phonons, permittivity and Born charges with their ground state (7 atoms, 72 k-points, 72-point k-mesh for the field's response in a reduced basis): 4.4 min on 4 vCPUs (Intel Xeon).", "pydefect, finite-size charge corrections, 20 runs: 2 to 3 s each on 4 vCPUs, summing to 49 s.", "Its runs, timed or not, include those on the perfect crystal, and the semilocal search for the defect's structures."]}}